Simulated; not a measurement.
{"formula": "Cu5Au7Sn", "space_group": "Imm2", "property": "Mössbauer parameters", "of": {"nucleus": "197Au"}, "method": {"name": "r²SCAN", "program": "dft", "known_error": "Those of linear gold(I) were 11 to 38% too small, and those of square-planar gold(III) up to 1.9 mm/s off, most of all where the measured one is near zero."}, "notes": ["Spin–orbit coupling is left out, which can move the gradients at and beside Au and Sn. In our tests it moved some heavy elements' by next to nothing, and Bi's in Bi₂Se₃ by over half.", "Where the asymmetry is near 1, the signs and Vzz's axis say little."], "structure": {"cell": {"a": 5.287, "b": 8.804, "c": 9.02}, "sites": [["Cu", "2a", 0, 0, 0], ["Cu", "8e", 0.2507, 0.2427, 0.0103], ["Au", "2a", 0, 0, 0.521], ["Au", "2b", 0, 0.5, 0.611], ["Au", "2b", 0, 0.5, 0.9409], ["Au", "4d", 0, 0.1666, 0.2531], ["Au", "4d", 0, 0.1956, 0.766], ["Sn", "2b", 0, 0.5, 0.2898]], "relaxed_in": "r²SCAN", "starting_structure": "a calculated one from the Alexandria database"}, "values": {"sites": {"Au1": {"isomer_shift_mm_per_s": null, "quadrupole_splitting_mm_per_s": -1.28, "Vzz_1e21_V_per_m2": -12.0, "asymmetry": 0.21, "Vzz_axis": "along b"}, "Au2": {"isomer_shift_mm_per_s": null, "quadrupole_splitting_mm_per_s": 1.2, "Vzz_1e21_V_per_m2": 9.98, "asymmetry": 0.94, "Vzz_axis": "along c (along its bonds to Au and Sn)"}, "Au3": {"isomer_shift_mm_per_s": null, "quadrupole_splitting_mm_per_s": 1.49, "Vzz_1e21_V_per_m2": 13.7, "asymmetry": 0.38, "Vzz_axis": "along c (towards a neighbouring Au)"}, "Au4": {"isomer_shift_mm_per_s": null, "quadrupole_splitting_mm_per_s": -1.29, "Vzz_1e21_V_per_m2": -11.7, "asymmetry": 0.48, "Vzz_axis": "along c"}, "Au5": {"isomer_shift_mm_per_s": null, "quadrupole_splitting_mm_per_s": -1.95, "Vzz_1e21_V_per_m2": -18.3, "asymmetry": 0.17, "Vzz_axis": "along c"}}}, "ground_state": {"method": "r²SCAN", "program": "dft", "energy_above_hull_meV_per_atom": 71, "magnetic_order": "none"}, "notes_on_the_results": {"notes": ["The parameters are for atoms at rest. Velocities are for the γ ray of 77.3 keV. The splitting has the sign of eQVzz, for the ground level's tabulated quadrupole moment Q of +547 mb (Stone, IAEA, INDC(NDS)-0833, 2021). A site's number counts its element's sites in the structure's order.", "At Au1 the isomer shift comes out as +1.85 mm/s.", "At Au2 the isomer shift comes out as +1.43 mm/s.", "At Au3 the isomer shift comes out as +1.37 mm/s.", "At Au4 the isomer shift comes out as +1.03 mm/s.", "At Au5 the isomer shift comes out as +1.61 mm/s.", "By Löwdin's projections in the DFT code, Au1's d orbitals hold 9.74 electrons, and dxy + dx²−y² − (dxz + dyz)/2 − dz² is +0.01, with z along the axis of Vzz; Au3's d orbitals hold 9.77 electrons, and dxy + dx²−y² − (dxz + dyz)/2 − dz² is −0.01, with z along the axis of Vzz; Au5's d orbitals hold 9.75 electrons, and dxy + dx²−y² − (dxz + dyz)/2 − dz² is +0.02, with z along the axis of Vzz. These counts move charge from anions to cations, so they compare only between sites with like neighbours, and to about 0.03 electron. A positive imbalance makes Vzz more positive, but uneven p orbitals, which aren't counted, often outweigh it.", "The isomer shift is against a source in Pt, from the density at the nucleus by a straight line that is fitted to the measured shifts of 12 sites. It misses those by nearly a fifth of their range, so the shift isn't given as a value."]}, "run_times": {"this_property": ["r²SCAN single point with electric field gradients (13 atoms, 1,008 k-points): 3.1 min on 4 vCPUs (Intel Xeon).", "r²SCAN single point with electric field gradients on a coarser k-mesh as a check (13 atoms, 500 k-points): 2.1 min on 4 vCPUs (Intel Xeon).", "r²SCAN single point (13 atoms, 500 k-points): 65 s on 16 vCPUs (Intel Xeon).", "Together these used 38 vCPU-minutes."]}}